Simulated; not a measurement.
{"formula": "Hf2ZrNi9", "space_group": "P4/mmm", "property": "electric field gradients and quadrupole couplings", "method": {"name": "r²SCAN", "program": "dft", "known_error": "In our tests on 74 crystals, 83 quadrupole couplings of various elements lay typically 10% from the measured ones, and within 25% four times in five, though small ones can be far off."}, "notes": ["Spin–orbit coupling is left out, which can move the gradients at and beside Hf. In our tests it moved some heavy elements' by next to nothing, and Bi's in Bi₂Se₃ by over half."], "caution": "Some of these results are doubtful; see the notes after them.", "structure": {"cell": {"a": 3.701, "c": 11.115}, "sites": [["Hf", "2g", 0, 0, 0.3338], ["Zr", "1a", 0, 0, 0], ["Ni", "1c", 0.5, 0.5, 0], ["Ni", "2e", 0, 0.5, 0.5], ["Ni", "2h", 0.5, 0.5, 0.3339], ["Ni", "4i", 0, 0.5, 0.1677]], "relaxed_in": "r²SCAN", "starting_structure": "a calculated one from the Alexandria database"}, "values": {"sites": null}, "ground_state": {"method": "r²SCAN", "program": "dft", "energy_above_hull_meV_per_atom": 39, "magnetic_order": "none"}, "notes_on_the_results": {"notes": ["The gradients are for atoms at rest. Vzz is the tensor's principal value of largest size, in 10²¹ V/m², and η its asymmetry. C_Q is the size of eQVzz/h, for ¹⁷⁷Hf, which has spin 7/2 and Q = +3370 mb (Stone, IAEA, INDC(NDS)-0833, 2021). A site's number counts its element's sites in the structure's order. None is given as a value, since a gradient at Hf didn't settle.", "The gradient at Hf didn't settle, since its Vzz of about +0.14 changes by 0.31 on a coarser mesh of k-points.", "Vzz at other sites: Zr under 0.005 in size, Ni1 −3.70, Ni2 −3.37, Ni3 −3.34, Ni4 −3.51. Vzz at Zr is unsure, since it changes much with the k-points.", "At another element's site that isn't called unsure, a coarser mesh of k-points may change the gradient by up to a quarter, or by 0.04 × 10²¹ V/m² where it is small.", "The remaining notes are on the crystal's structure and ground state.", "Another structure of this formula, one built by analogy in space group R-3m, lies 38 meV per atom below the crystal."]}, "run_times": {"this_property": ["r²SCAN single point with electric field gradients (12 atoms, 1,152 k-points): 38 s on 16 vCPUs (Intel Xeon).", "r²SCAN single point with electric field gradients (12 atoms, 588 k-points): 65 s on 4 vCPUs (Intel Xeon).", "Together these used 14 vCPU-minutes."]}}